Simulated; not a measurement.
{"formula": "Sc2ZnN", "space_group": "Cmcm", "property": "Bader charges", "method": {"name": "r²SCAN, with Bader's analysis of the density", "program": "our DFT code", "known_error": "In our tests on over 100 crystals, our DFT code's and VASP's mean charges of an element differed by 0.01 e in the median, and by about 0.3 e at most, in perchlorates, where our DFT code's match a calculation with all the electrons."}, "notes": ["A Bader charge is not an oxidation state: in a salt it's usually smaller, and in an alloy it also counts how the atoms share the space.", "Our own script averages the atoms' charges, and gives any maximum of the density on a bond between two like atoms of a non-metal or metalloid to those atoms.", "Electrons between the atoms, as in an electride, count as an atom's unless the density has a maximum there."], "values": {"mean_charges_e": {"Sc": 1.59, "Zn": -1.17, "N": -2.0}, "mean_basin_volumes_Å3": {"Sc": 11.0, "Zn": 23.8, "N": 14.4}}, "structure": {"cell": {"a": 3.181, "b": 17.016, "c": 4.449}, "sites": [["Sc", "4c", 0, 0.1076, 0.25], ["Sc", "4c", 0, 0.2903, 0.25], ["Zn", "4c", 0, 0.4604, 0.25], ["N", "4c", 0, 0.7007, 0.25]], "relaxed_in": "r²SCAN", "starting_structure": "a calculated one from the Alexandria database"}, "ground_state": {"method": "r²SCAN", "program": "our DFT code", "energy_above_hull_meV_per_atom": 56, "magnetic_order": "none"}, "run_times": {"this_property": ["Our DFT code, r²SCAN single point with Bader charges (8 atoms, 972 k-points): 23 s on 4 vCPUs (AMD EPYC)."]}}